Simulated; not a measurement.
{"formula": "KGd(SeO4)2", "space_group": "P-3m1", "property": "lattice thermal conductivity", "of": {"temperature_K": 300}, "method": {"name": "harmonic phonons by finite displacements in r²SCAN", "program": "Our DFT code for the forces and phonopy 4.13 for the interpolation, with our own scripts for the force constants and sums", "known_error": "In our tests of r²SCAN, 11 of 136 crystals with a measured structure had an imaginary mode, and in 7 crystals whose lowest mode was at 20i to 73i cm⁻¹, VASP's lay within 9 cm⁻¹ of it."}, "notes": ["The remaining notes are on the crystal's structure and ground state.", "The gap in r²SCAN is typically 20 to 30% too narrow, by our tests.", "r²SCAN can choose the wrong magnetic order, or give one to a crystal that really has none."], "caution": "Some of these results are doubtful; see the notes after them.", "structure": {"cell": {"a": 5.682, "c": 7.596}, "sites": [["K", "1a", 0, 0, 0], ["Gd", "1b", 0, 0, 0.5], ["Se", "2d", "1/3", "2/3", 0.2304], ["O", "2d", "1/3", "2/3", 0.0185], ["O", "6i", 0.1771, 0.8229, 0.3093]], "relaxed_in": "r²SCAN", "starting_structure": "a calculated one, made by putting other elements into a structure from the Materials Project or the Crystallography Open Database and relaxing it with the learned potential PET-OMat"}, "values": {"conductivity_W_per_m_K": null}, "ground_state": {"method": "r²SCAN", "program": "our DFT code", "energy_above_hull_meV_per_atom": 0, "magnetic_order": "ferromagnetic", "kind_of_order_is_decided_in_this_method": false}, "notes_on_the_results": {"notes": ["No conductivity was calculated, since the Boltzmann equation needs every phonon to be real.", "There are imaginary modes at 3 of the 4 wavevectors that were calculated. The lowest calculated mode is 43i cm⁻¹ at A. It has 63% of its kinetic energy on O and 30% on K. K moves furthest. So the crystal would distort at 0 K, unless zero-point motion prevents it. Heat can make such a structure stable, which harmonic phonons can't show.", "The remaining notes are on the crystal's structure and ground state.", "The crystal's relaxation began in space group P321 with 12 atoms in the primitive cell, and ended within 0.03 Å of the higher symmetry of space group P-3m1.", "The magnetic order is undecided, since the lowest states are too close to rank with confidence.", "The gap depends on the order: in r²SCAN and on the same k-points, another state, with opposed spins and no net moment, has a gap that is 0.11 eV wider."]}, "run_times": {"this_property": ["Our DFT code, r²SCAN single point (12 atoms, 4×4×4 k-mesh, spin-polarised): 33 s on 4 vCPUs (Intel Xeon).", "Our DFT code, r²SCAN single point, 42 runs (spin-polarised): from 11 s (12 atoms, 4×4×4 k-mesh) to 43 s (24 atoms, 32 k-points) on 16 vCPUs, summing to 17 min.", "Our DFT code, PBEsol single point, 2 runs (12 atoms, spin-polarised): 12 s (48 k-points) and 24 s (240 k-points) on 4 vCPUs (Intel Xeon).", "Our DFT code, PBEsol relaxation (12 atoms, 48 k-points, spin-polarised, 6 steps): 26 s on 4 vCPUs (Intel Xeon).", "Our DFT code, PBEsol single point with band energies (12 atoms, 240 k-points, bands at 40 k-points, spin-polarised): 11 s on 16 vCPUs (Intel Xeon).", "Our DFT code, PBEsol single point with band energies (12 atoms, 240 k-points, bands at 19 k-points, spin-polarised): 30 s on 4 vCPUs (Intel Xeon).", "Our DFT code, PBEsol DFPT permittivity and Born charges with their ground state (12 atoms, 48 k-points, further k-points of its own for the field's response, spin-polarised): 27 s on 16 vCPUs (Intel Xeon).", "phonopy, phonon spectrum and thermal properties from given force constants (12 atoms): 3 s on 4 vCPUs (AMD EPYC).", "phonopy, phonon density of states from given force constants (12 atoms): 2 s on 4 vCPUs (AMD EPYC).", "Together these used 4.9 vCPU-hours."]}}